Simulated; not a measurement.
{"formula": "Cd2Sn2SbP3", "space_group": "C2", "property": "point defect", "of": {"defect": "P vacancy", "site": ["P", "2b", 0, 0.7672, 0.5]}, "method": {"name": "HSE06 supercell at one k-point, with the atoms held where r²SCAN+rVV10 left them after a search in PBEsol, and corrected for its size", "program": "VASP 6.6.1, with our DFT code for the band gap and the permittivities, and pydefect 0.10.1 for the correction", "known_error": "Seven anion vacancies' levels were 0.5 eV from measured ones on average."}, "notes": ["Charges from +3 to −1 were calculated, in a supercell of 48 atoms whose images lie 11.3 Å apart. There, at one mean-value k-point, away from Γ, VASP relaxed 13 defect structures with PBEsol, and then, with r²SCAN+rVV10, the best at each charge that the defect held. A relaxation stops, often at its first step in the second functional, once it is predicted to gain under 4 meV more in the first or 8 meV in the second, and that gain is counted. One that runs out of steps may have up to 50 meV left. The size correction (after Kumagai and Oba) uses a static permittivity of 13.3 to 14.7 by axis, from our DFT code's perturbation theory with r²SCAN. That functional gives this crystal a direct gap of only 0.48 eV, so the permittivity is a rough one, from a coarse k-mesh that avoids the points of high symmetry. Of two sites it is on the one that is lowest at a charge of +3, by 0.05 eV in PBEsol. Its other charges were started only there, and on another site its levels may differ."], "caution": "Some of these results are doubtful; see the notes after them.", "values": {"host_band_gap_eV": 0.8, "stable_charges": null, "transition_levels": [{"charges": "+1/0", "above_valence_band_eV": null, "below_conduction_band_eV": null}, {"charges": "0/-1", "above_valence_band_eV": null, "below_conduction_band_eV": null}]}, "structure": {"cell": {"a": 13.273, "b": 6.029, "c": 6.097, "beta": 116.65}, "sites": [["Cd", "4c", 0.1358, 0, 0.8632], ["Sn", "4c", 0.1286, 0.5332, 0.3909], ["Sb", "2a", 0, 0.2603, 0], ["P", "2b", 0, 0.7672, 0.5], ["P", "4c", 0.2505, 0.2739, 0.7393]], "relaxed_in": "r²SCAN+rVV10", "starting_structure": "a calculated one from the Open Quantum Materials Database"}, "ground_state": {"method": "r²SCAN+rVV10", "program": "our DFT code", "energy_above_hull_meV_per_atom": 25, "magnetic_order": "none"}, "notes_on_the_results": {"notes": ["VASP then ran HSE06 on three of the defect's structures and on the perfect cell, with the atoms held. Those are the states that were stable in r²SCAN or might become so, and the hybrid hasn't tested any other charge. The valence-band top is the perfect cell's highest level, moved by r²SCAN's step from its k-point to the true top, and the gap of 0.8 eV is HSE06's by our DFT code. These values leave out spin–orbit coupling, which narrows the ground state's gap by 0.05 eV.", "A carrier is widely spread in the hybrid. In so small a cell its exchange with itself and the size correction then make its level too deep, so that isn't settled. In our tests such acceptors came out 0.15 to 0.35 eV deeper than measured.", "As the Fermi level rises through the gap, the defect's charge seems to go from +1 to 0, then −1. (+1/0) isn't settled, and came out 0.13 eV above the valence-band top and 0.67 eV below the conduction-band bottom. (0/−1) isn't settled, and came out 0.23 eV above the valence-band top and 0.57 eV below the conduction-band bottom.", "Counting from the valence-band top, the study from r²SCAN+rVV10's energies, in the same gap, has (0/−1) at 0.09 eV.", "At a charge of +1, its 2 nearest Sn (at first 2.52 Å away) move about 0.35 Å inwards, and its 2 nearest Cd (at first 2.56 Å away) move by under 0.05 Å on average. At a charge of 0, with one unpaired electron, its 2 nearest Sn (at first 2.52 Å away) move about 0.35 Å inwards, and its 2 nearest Cd (at first 2.56 Å away) move about 0.15 Å inwards. At a charge of −1, its 2 nearest Sn (at first 2.52 Å away) move about 0.35 Å inwards, and its 2 nearest Cd (at first 2.56 Å away) move about 0.2 Å inwards.", "At a charge of +1 and 0 a carrier has a wide orbital, which in so small a cell gains up to 0.10 eV too much by exchange with itself, so it may be bound that much less.", "The remaining notes are on the crystal's structure and ground state.", "In r²SCAN+rVV10, a gap as narrow as this crystal's is often half the real one, or less."]}, "run_times": {"this_property": ["Our DFT code, r²SCAN single point, 2 runs (8 atoms): 21 s (50 k-points) and 29 s (200 k-points) on 4 vCPUs.", "Our DFT code, r²SCAN single point with band energies, 2 runs (8 atoms, 120 k-points): 11 s (bands at 5 k-points) and 71 s (bands at 180 k-points) on 4 vCPUs.", "Our DFT code, HSE06 single point with band energies (8 atoms, 75 k-points, bands at 1 k-point): 83 s on 16 vCPUs (AMD EPYC).", "Our DFT code, r²SCAN single point with band energies (8 atoms, 5×5×5 k-mesh, bands at 4 k-points): 10 s on 4 vCPUs (AMD EPYC 9R45).", "Our DFT code, r²SCAN DFPT permittivity and Born charges with their ground state (8 atoms, 48 k-points): 8.2 min on 4 vCPUs (Intel Xeon Platinum 8488C).", "Our DFT code, r²SCAN DFPT Γ-point phonons with their ground state (8 atoms, 48 k-points): 40 min on 4 vCPUs (Intel Xeon 6975P-C).", "pydefect, finite-size charge corrections, 14 runs: 1 to 3 s each on 4 vCPUs, summing to 29 s.", "Its runs, timed or not, include those on the perfect crystal, and the semilocal search for the defect's structures."]}}